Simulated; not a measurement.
{"formula": "SrMgZn2F8", "space_group": "Cmmm", "property": "band gap", "method": {"name": "HSE06, without phonons or spin–orbit coupling, but for the values that name the coupling", "program": "dft"}, "notes": ["Coordinates of k are in the reciprocal axes of the conventional cell."], "structure": {"cell": {"a": 6.693, "b": 7.032, "c": 6.646}, "sites": [["Sr", "2a", 0, 0, 0], ["Mg", "2d", 0, 0, 0.5], ["Zn", "4l", 0, 0.5, 0.2671], ["F", "4i", 0, 0.3315, 0], ["F", "4j", 0, 0.2967, 0.5], ["F", "8o", 0.2068, 0, 0.2885]], "relaxed_in": "r²SCAN", "starting_structure": "a calculated one from the Alexandria database"}, "values": {"band_gap_eV": 7.28, "gap_type": "indirect", "valence_top_at": "zone-boundary point k = (0.5, 0.5, 0)", "conduction_bottom_at": "Γ", "least_direct_gap_eV": 7.36, "least_direct_gap_at": "Γ", "band_gap_with_spin_orbit_eV": 7.27}, "ground_state": {"method": "r²SCAN", "program": "dft", "energy_above_hull_meV_per_atom": 78, "band_gap_eV": 5.53, "magnetic_order": "none"}, "notes_on_the_results": {"notes": ["The gap with spin–orbit coupling is HSE06's, less the 0.01 eV that the coupling takes from the gap in r²SCAN on this structure."], "on_the_method": {"known_error": "In our tests on 19 halides to which it gave over 6 eV, HSE06 was 2 eV narrower than the measured gap on average."}}, "run_times": {"this_property": ["HSE06 single point with band energies (12 atoms, 32 k-points, bands at 1 k-point): 12 s on 16 vCPUs (AMD EPYC).", "r²SCAN+SOC single point with band energies (12 atoms, 72 k-points, with a search for the band edges over many further k-points): 10 s on 16 vCPUs (AMD EPYC).", "Together these used 5.9 vCPU-minutes.", "Of these, the runs added for a study of the band edges with spin–orbit coupling (methods run: r²SCAN+SOC) used 2.7 vCPU-minutes.", "A calculation may also rest on runs that weren't added for it."]}}